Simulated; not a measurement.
{"formula": "Mg4PdAu2", "space_group": "R-3m", "property": "relaxed structure and formation energy", "method": {"name": "r²SCAN", "program": "our DFT code", "known_error": "On alloys and other crystals with few anions or none in our tests, it missed measured formation enthalpies by 0.05 eV per atom and volumes by 1.5% on average. Its competing phases and elements may have used any of our builds. Put on one zero, their energies agreed within 0.13 meV per atom in nine of ten, but about one magnetic run in fifty ended in another state."}, "notes": ["A learned potential took the relaxation's first steps, and DFT finished it. No distortion of lower symmetry was looked for, except any that an order of spins or orbitals brings, so the crystal may be unstable against one.", "The values with spin–orbit coupling rest on a further run, with no atom moved. All the others leave it out. In our tests on six compounds, our DFT code and VASP differed by 0.01 eV per atom on average in the coupling's effect on the formation energy.", "The hull is built from a list of measured and predicted phases of these elements, in the same method. Most of those were relaxed by a learned potential and then loosely by DFT, which in a few left the potential's cell as it was.", "In our tests the cohesive energies of 22 transition metals missed by 0.4 eV per atom on average, and a compound carries its elements' errors in proportion.", "The states at the Fermi level are averaged over about 0.1 eV.", "A label such as Mg1 counts that element's sites, in the structure's order.", "The formation energy is relative to hcp Mg, fcc Pd (ferromagnetic in r²SCAN, unlike the real metal; the moments lower that metal by about 10 meV per Pd atom) and fcc Au.", "Our list of phases has no other structure of this formula, so none was compared."], "values": {"formation_energy_eV_per_atom": -0.615, "energy_above_hull_meV_per_atom": 0, "cohesive_energy_eV_per_atom": 3.16, "band_gap_eV": 0.0, "states_at_fermi_level_per_eV_per_atom": 0.33, "unenhanced_sommerfeld_coefficient_mJ_per_K2_per_mol_of_atoms": 0.78, "density_g_per_cm3": 7.63, "volume_Å3_per_atom": 18.58, "magnetic_order": "none", "formation_energy_with_spin_orbit_eV_per_atom": -0.627, "band_gap_with_spin_orbit_eV": 0.0, "states_at_fermi_level_with_spin_orbit_per_eV_per_atom": 0.33, "dimensions_of_bonding": 3, "is_polar": false, "nearest_neighbours_Å": {"Mg–Au": 2.74, "Mg–Pd": 2.79}, "neighbours": {"Mg1": "4 Au (1 at 2.75 and 3 at 2.80 Å), 1 Pd at 2.79 Å and 6 Mg (3 at 3.15 and 3 at 3.19 Å)", "Mg2": "4 Au (3 at 2.74 and 1 at 2.76 Å), 3 Pd at 2.79 Å and 6 Mg (3 at 3.19 and 3 at 3.25 Å)", "Pd": "8 Mg at 2.79 Å and 6 Au at 3.17 Å", "Au": "8 Mg at 2.74 to 2.80 Å and 3 Pd at 3.17 Å"}, "lowest_mixture_of_other_formulas": [{"formula": "Mg5Au3", "space_group": "I4/mcm", "share_of_atoms": 0.571, "formation_energy_eV_per_atom": -0.542, "structure_is_from": "Alexandria"}, {"formula": "Mg2PdAu", "space_group": "Fm-3m", "share_of_atoms": 0.286, "formation_energy_eV_per_atom": -0.668, "structure_is_from": "the Materials Project"}, {"formula": "MgPd", "space_group": "Pm-3m", "share_of_atoms": 0.143, "formation_energy_eV_per_atom": -0.717, "structure_is_from": "the Materials Project"}], "energy_above_that_mixture_meV_per_atom": -12}, "structure": {"cell": {"a": 4.526, "c": 21.997}, "sites": [["Mg", "6c", 0, 0, 0.1269], ["Mg", "6c", 0, 0, 0.3773], ["Pd", "3a", 0, 0, 0], ["Au", "6c", 0, 0, 0.2518]], "relaxed_in": "r²SCAN", "before_relaxation": {"source": "a calculated one from the Alexandria database", "space_group": "R-3m", "cell": {"a": 4.57, "c": 22.183}, "sites": [["Mg", "6c", 0, 0, 0.1266], ["Mg", "6c", 0, 0, 0.3774], ["Pd", "3a", 0, 0, 0], ["Au", "6c", 0, 0, 0.2513]]}}, "notes_on_the_results": {"notes": ["The relaxed crystal is itself among the listed phases, one from Alexandria.", "No lower state came from starting with parallel spins."]}, "run_times": {"relaxation_and_ground_state": ["The learned potential PET-MAD, first guess at the structure, which DFT may not use (7 atoms): 12 s on 4 vCPUs (AMD EPYC).", "Our DFT code, r²SCAN single point, 5 runs (7 atoms): from 7 s (256 k-points, light settings) to 15 s (864 k-points) on 4 vCPUs (AMD EPYC), summing to 52 s.", "Our DFT code, r²SCAN relaxation (7 atoms, 320 k-points, 4 steps): 14 s on 4 vCPUs (AMD EPYC).", "Our DFT code, r²SCAN relaxation (7 atoms, 864 k-points, 4 steps): 10 s on 16 vCPUs (AMD EPYC).", "Our DFT code, r²SCAN single point with band energies (7 atoms, 392 k-points, bands at 180 k-points): 20 s on 4 vCPUs (AMD EPYC).", "Our DFT code, r²SCAN single point with density of states (7 atoms, 196 k-points, 1,568-point k-mesh for the density of states): 12 s on 4 vCPUs (AMD EPYC).", "Our DFT code, r²SCAN+SOC single point with density of states (7 atoms, 196 k-points, 1,568-point k-mesh for the density of states): 12 s on 16 vCPUs (AMD EPYC).", "Together these used 13 vCPU-minutes."]}}